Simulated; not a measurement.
{"defect": "interstitial In", "place": "5.3 Å into the amorphous HfO₂ from interface 1, amorphous In₃GaZn₂O₈ under amorphous HfO₂", "stack": "amorphous HfO₂ on amorphous In₃GaZn₂O₈", "series": ["interstitial In in a stack of amorphous HfO₂ on amorphous In₃GaZn₂O₈, by its depth at interface 1, amorphous In₃GaZn₂O₈ under amorphous HfO₂"], "model": "The clean cell has 260 atoms and is 11.0 × 11.0 Å in the plane. It repeats 14 Å of amorphous In₃GaZn₂O₈ and 12 Å of amorphous HfO₂, with no vacuum. The periodic stack has 14 Å of amorphous In₃GaZn₂O₈ and 12 Å of amorphous HfO₂, with two abrupt interfaces and no hydrogen. Both glasses were melted and quenched together, with walls to keep their cations from mixing, on the learned potential NEP89, and then annealed on the learned potential PET-MAD, while a restraint kept the layers from polarising along the normal. This one was chosen from 8 that r²SCAN relaxed, by their energies, gaps, built-in fields and odd coordinations. It was quenched as InGaZnO₄, and In then replaced half of the Ga, evenly in depth and on the sites with more neighbours. r²SCAN aged it by keeping whichever of 812 local disturbances lowered it, and relaxed its atoms and its period at a fixed area. The glass rearranged on that replacement, with atoms moving by up to 2.3 Å, so a site may have other neighbours than in the InGaZnO₄ stack. The disorder of so small a cell leaves a built-in field of about 0.4 V/nm in the amorphous In₃GaZn₂O₈, in r²SCAN. It is one model of many possible local structures.", "method": "Plane-wave PAW DFT in our DFT code, with waves that fade out about a cutoff of 510 eV and end at 561, the one k-point (¼, ¼, ¼) and 0.01 eV of Gaussian smearing. The meta-GGA r²SCAN and the screened hybrid HSE06 each relaxed all the atoms, at a fixed lattice. The learned potential PET-MAD, which knows no charge, relaxed 170 starts near this site and proposed 32 forms. Rough neutral single points, and then the relaxed states' orbitals, suggested which charges could be stable with the Fermi level between about -0.7 and 3.3 eV on HSE06's scale below. No charge past ±4 was tried, nor past ±2 in a cell that differs from the clean one only by an O atom or an added H. r²SCAN relaxed the likeliest forms, and some that were built by rule, with the charge +3, +2, +1 or 0. In each charge that it held, it also relaxed any new form among the lowest two that another learned potential found from those forms and 32 or more distortions. That search had two rounds, whose starts and forms are counted together, repeats included. The second had more and other distortions, and handed up to twice as many forms to r²SCAN. HSE06 relaxed the lowest of them and further starts, with the charge +3, +2, +1 or 0. Each charge's lowest state was then solved again, in every functional, with a free spin and a search for lower electronic states. A charge counts only if it stays at the defect. Its periodic images are removed by this study's own solution of Komsa and Pasquarello's model, with a Gaussian charge and a fitted dipole between layers of calculated permittivity, lined up at the far atoms. As a check, HSE06 relaxed each state again in a cell of twice the area, without that search. A layer's band edges are calculated apart, in the same functional on a k-mesh, and lined up by the potential at its inner atoms. They are the bulk material's, and lack a thin layer's confinement, though a monolayer's are those of the lone sheet. A crystal's have r²SCAN's shift from spin–orbit coupling, which nothing else has, and a glass's lie in the tails of its bands. No energy has vibrations or temperature.", "known_errors": "Against 10 measured levels of dangling bonds at Si and SiC under SiO₂, HSE06 was 0.58 eV off on average (28% of the gap). That failed our check, as it did no better between like cases than predicting no change. On Si its +1/0 levels were on average 0.31 eV too low (28%), and its 0/−1 levels 0.13 eV too high (12%). On SiC those of a C adatom over a second-layer C, which may not be the measured centre, were 2.01 eV too high (62%). Against 46 measured levels of main-group defects in bulk crystals, placed in the middle of such stacks' channels, HSE06 gave a value for 43, and was 0.13 eV off on average (7% of the gap). That missed our marks, but beat predicting no change between like cases. Against 24 measured levels of transition metals placed likewise, HSE06 was 0.18 eV off on average (13% of the gap). That passed our check. Against 9 measured levels in insulators, which are less surely assigned, HSE06 gave a value for 7, and was 0.54 eV off on average (8% of the insulator's calculated gap), mostly too low. That missed our marks, but beat predicting no change between like cases. Against 36 measured valence offsets at insulators, HSE06 was 0.73 eV off on average (36% of their size), mostly too low. That missed our marks, but beat predicting no change between like cases. HSE06's isotropic hyperfine couplings were a median of 22% from 9 measured ones. That missed our marks, but beat predicting no change between like cases. A 4×4 k-mesh moved r²SCAN's formation energies of seven defects by up to 0.03 eV (about 1%) in a stack on Si that is 12 Å wide, and a Si vacancy's by 0.18 eV (about 5%) in one of 11 Å. The search for forms had one round unless the method says two, and it can miss a lower one, above all in a glass. After one round, a harder search put some charge over 0.1 eV lower in r²SCAN in 18 of 70 random defects, by 0.55 eV on average (19% of those formation energies) and up to 1.3. After two, a third round did so in 8 of 50 others, by 0.47 eV on average (23% of those formation energies) and up to 1.0. A state with fewer than two unpaired electrons had our DFT code's light search for lower electronic states, and its standard one lowered none of 180 such states. In 139 defects, VASP's r²SCAN levels on the same structures differed by 0.02 eV on average (0.8% of the first layer's HSE06 gap).", "notes": ["In HSE06 these atoms have left their sites in the clean stack, by up to 2.8 Å: in charge +3 and +2, Hf154 and Hf175; in charge +1, O140, Hf154 and Hf175. The energies and levels of such a charge include that rearrangement.", "In HSE06's charge +3, +2 and +1 the stack has rebonded well beyond the defect, and an atom over 5 Å away has moved by over 1 Å. Its energy and levels include that rearrangement.", "In HSE06's charge +3, +2 and +1 the added atom has pushed one of the stack's own over 2 Å away. The place given is the added atom's, and the trap may lie several Å from it.", "In HSE06's charge +3, +2 and +1 the atoms that have moved or rebonded reach nearly or right across the cell, so that form may need its own periodic images. ", "The defect may have further levels in its own layer's wider gap, since a charge whose orbital lies in the bands of amorphous In₃GaZn₂O₈ can't be kept on it here.", "In charge +3 it lies 5.7 Å into the amorphous HfO₂ from interface 2, amorphous In₃GaZn₂O₈ over amorphous HfO₂.", "At a level outside the gap of amorphous In₃GaZn₂O₈, one of the two charges would in time give its carrier to those bands. It stays at the defect here, since this thin cell's gap is wider or its own atoms hold it."], "conventions": "Edges, levels and orbitals count from each functional's own valence edge of amorphous In₃GaZn₂O₈, where that layer comes nearest to the defect. A formation energy has the Fermi level there, and exchanges atoms with tetragonal In. A solid element has its r²SCAN structure, a dense k-mesh, and no spin unless it's Cr, Mn, Fe, Co or Ni. A hybrid's energy for a metal is a doubtful zero, as the program often warned there of an unstable state, and its search lowered Co and Ni by 0.1 to 0.3 eV an atom. Atoms keep their numbers in the clean stack. The near atoms' places count from the defect's centre, with z across the layers. Each is at its periodic image nearest that, so a bond may cross the cell's edge. An IAO charge is an atom's charge in our DFT code's intrinsic atomic orbitals. A distortion includes any shift of whole layers against each other, which so small a cell can exaggerate.", "band_edges_eV": {"HSE06": {"amorphous In₃GaZn₂O₈": {"valence": 0.0, "conduction": 2.26}, "amorphous HfO₂": {"valence": -0.47, "conduction": 5.09}}, "HISS": {"amorphous In₃GaZn₂O₈": {"valence": 0.0, "conduction": 3.19}, "amorphous HfO₂": {"valence": -0.51, "conduction": 5.85}}, "TASK": {"amorphous In₃GaZn₂O₈": {"valence": 0.0, "conduction": 2.07}, "amorphous HfO₂": {"valence": -0.65, "conduction": 4.67}}, "r²SCAN": {"amorphous In₃GaZn₂O₈": {"valence": 0.0, "conduction": 1.18}, "amorphous HfO₂": {"valence": -0.56, "conduction": 3.88}}}, "lowest held charges as the Fermi level rises through the gap of amorphous In₃GaZn₂O₈": {"HSE06": ["+3"], "HISS": ["+3", "+1"], "TASK": ["+3", "+1"], "r²SCAN": ["+3"]}, "charge_transition_levels": [{"charges": "+3/+2", "eV": {"HSE06": 2.69, "HISS": 3.23, "TASK": 2.28, "r²SCAN": 1.86}, "against amorphous In₃GaZn₂O₈": {"over the conduction edge": ["HSE06", "HISS", "TASK", "r²SCAN"]}, "in_HSE06": {"both_charges_can_be_the_lowest": false, "mass_weighted_distortion_angstrom_root_u": 23.4, "note": "The two charges differ in their bonds, so the distortion and any relaxation energy include that rebonding, which may have a barrier.", "from the edges of amorphous In₃GaZn₂O₈, eV": {"over_valence": 2.69, "under_conduction": -0.42}, "from the edges of amorphous HfO₂, eV": {"over_valence": 3.15, "under_conduction": 2.4}, "at the fixed atoms of charge +2": {"vertical_level_eV": 1.03, "relaxation_energy_eV": 1.66}}}, {"charges": "+3/+1", "eV": {"HSE06": 2.4, "HISS": 2.92, "TASK": 1.74, "r²SCAN": 1.56}, "against amorphous In₃GaZn₂O₈": {"over the conduction edge": ["HSE06", "r²SCAN"], "in the gap": ["HISS", "TASK"]}, "in_HSE06": {"both_charges_can_be_the_lowest": true, "mass_weighted_distortion_angstrom_root_u": 28.6, "note": "The two charges differ in their bonds, so the distortion and any relaxation energy include that rebonding, which may have a barrier.", "from the edges of amorphous In₃GaZn₂O₈, eV": {"over_valence": 2.4, "under_conduction": -0.13}, "from the edges of amorphous HfO₂, eV": {"over_valence": 2.86, "under_conduction": 2.69}}}, {"charges": "+2/+1", "eV": {"HSE06": 2.11, "HISS": 2.61, "TASK": 1.2, "r²SCAN": 1.25}, "against amorphous In₃GaZn₂O₈": {"in the gap": ["HSE06", "HISS", "TASK"], "over the conduction edge": ["r²SCAN"]}, "in_HSE06": {"both_charges_can_be_the_lowest": false, "mass_weighted_distortion_angstrom_root_u": 25.2, "note": "The two charges differ in their bonds, so the distortion and any relaxation energy include that rebonding, which may have a barrier.", "from the edges of amorphous In₃GaZn₂O₈, eV": {"over_valence": 2.11, "under_conduction": 0.15}, "from the edges of amorphous HfO₂, eV": {"over_valence": 2.58, "under_conduction": 2.98}, "at the fixed atoms of charge +1": {"vertical_level_eV": 0.39, "relaxation_energy_eV": 1.72}}}], "U = E(q+1) + E(q−1) − 2E(q), in eV, by q": {"+2": {"HSE06": -0.58, "HISS": -0.62, "TASK": -1.08, "r²SCAN": -0.61}}, "charge_states": [{"charge": "+3", "formation_energy_eV": {"HSE06": -3.78, "HISS": -5.4}, "in_HSE06": {"net_spin_moment_mu_B": 0, "atoms": [{"atom": "In261", "bonds_angstrom": {"O140": 2.088, "O120": 2.181, "O71": 2.223, "O200": 2.276, "O217": 2.318, "O241": 2.36}, "iao_charge": 1.13}, {"atom": "In5", "bonds_angstrom": {"O250": 2.009, "O105": 2.063, "O249": 2.066, "O191": 2.321}, "bond_angles_degrees": [77.3, 84.4, 88.7, 111.0, 132.3, 142.3], "iao_charge": 1.2, "iao_charge_in_the_clean_stack": 1.2}, {"atom": "O195", "bonds_angstrom": {"In2": 2.135, "Hf143": 2.143, "In15": 2.167, "Hf144": 2.459}, "bond_angles_degrees": [85.0, 92.4, 94.7, 102.8, 117.1, 140.1], "iao_charge": -0.83, "iao_charge_in_the_clean_stack": -0.85}, {"atom": "O71", "bonds_angstrom": {"Hf153": 2.059, "In261": 2.223, "Hf165": 2.247, "Hf157": 2.271}, "bond_angles_degrees": [97.1, 97.4, 102.5, 105.3, 105.6, 140.6], "iao_charge": -0.8, "iao_charge_in_the_clean_stack": -0.8}, {"atom": "Hf154", "bonds_angstrom": {"O205": 1.938, "O183": 2.004, "O100": 2.02, "O217": 2.052, "O226": 2.3, "O241": 2.37}, "iao_charge": 1.47, "iao_charge_in_the_clean_stack": 1.58}, {"atom": "O106", "bonds_angstrom": {"Hf151": 2.047, "Hf162": 2.096, "Hf142": 2.162}, "bond_angles_degrees": [97.9, 130.0, 132.0], "iao_charge": -0.77, "iao_charge_in_the_clean_stack": -0.77}, {"atom": "Hf155", "bonds_angstrom": {"O230": 2.047, "O186": 2.053, "O192": 2.108, "O125": 2.14, "O256": 2.142, "O189": 2.423, "O238": 2.563}, "iao_charge": 1.57, "iao_charge_in_the_clean_stack": 1.55}, {"atom": "O120", "bonds_angstrom": {"Hf168": 2.169, "In261": 2.181, "Hf142": 2.312, "Hf177": 2.388}, "bond_angles_degrees": [91.7, 96.3, 97.0, 114.6, 125.8, 128.4], "iao_charge": -0.84, "iao_charge_in_the_clean_stack": -0.81}], "new_bonds_angstrom": {"In27–O240": 2.38, "O71–In261": 2.22, "O87–Hf175": 2.22, "O92–Hf180": 2.48, "O100–Hf154": 2.02, "O120–Hf142": 2.31, "O120–In261": 2.18, "O140–In261": 2.09, "Hf144–O195": 2.46, "Hf154–O183": 2.0, "Hf154–O226": 2.3, "Hf175–O189": 2.12, "Hf175–O256": 2.44, "O200–In261": 2.28, "O217–In261": 2.32, "O241–In261": 2.36}, "broken_bonds_angstrom": {"In5–O195": 3.2, "O71–Hf154": 4.25, "O106–Hf155": 2.84, "O120–Hf154": 4.42, "O129–Hf159": 3.24, "O140–Hf154": 4.11, "Hf154–O200": 3.03, "Hf175–O205": 3.49, "Hf175–O217": 3.81}, "largest_move_of_a_host_atom_angstrom": {"within 5 Å": 2.56, "beyond": 1.67}, "localised_orbitals": [{"eV": 4.06, "spin": "both", "filling": 0.0, "share_on_the_near_atoms": 0.62, "largest_shares": {"In261": 0.21, "O120": 0.06, "Hf142": 0.06, "O140": 0.04}}], "included_correction_for_periodic_images_eV": 0.13, "near_atoms_angstrom": {"O140": [0.72, -0.9, 0.12], "In261": [-0.47, 0.32, 1.32], "O217": [1.59, 1.35, 1.08], "O214": [0.14, 2.13, -1.14], "O190": [-1.34, -0.26, -2.01], "O120": [-2.42, 1.07, 0.68], "Hf159": [2.81, -0.34, 0.17], "O71": [-0.8, -1.67, 2.25], "O129": [1.16, -0.78, -2.59], "Hf179": [-0.42, -2.13, -2.02], "O127": [-1.25, -2.71, -0.09], "Hf165": [0.65, -2.82, 0.98], "O241": [-0.44, 2.68, 1.47], "Hf171": [0.34, 1.15, -2.97], "Hf168": [-3.12, 0.25, -1.2], "Hf177": [-1.63, 3.05, -0.4], "O205": [1.1, 0.08, 3.32], "Hf160": [1.38, 3.21, 0.24], "O131": [2.77, -2.13, 1.08], "O200": [-1.52, 0.74, 3.3], "Hf154": [1.24, 1.99, 3.0], "Hf153": [-2.62, -2.31, 1.53], "Hf157": [0.43, -1.66, 4.16], "Hf142": [-3.43, 0.98, 2.76], "O226": [1.28, 4.15, 2.22], "Hf143": [2.01, -1.65, -4.31], "O100": [-0.08, 2.84, 4.27], "O183": [3.12, 2.45, 3.49], "Hf151": [-1.49, 1.58, 5.2], "O106": [-3.19, 2.38, 4.38], "Hf144": [-0.94, -2.98, -5.3], "O189": [-4.69, 0.2, 4.41], "O195": [1.18, -2.15, -6.22], "In15": [0.28, -0.28, -6.85], "O192": [-2.73, 0.54, 6.58], "Hf162": [-4.35, 4.04, 4.92], "O256": [5.2, 2.47, 5.14], "Hf155": [-4.68, 1.32, 6.56], "O191": [4.23, -1.78, -7.14], "O250": [2.56, 0.56, -8.11], "In2": [1.03, -3.8, -7.56], "O125": [-3.96, 3.32, 6.84], "O186": [5.26, -0.41, 6.86], "O238": [4.24, 2.4, 7.59], "In5": [2.76, -1.29, -8.86], "O230": [-4.57, 1.1, 8.59], "O249": [1.68, -2.96, -9.41], "O105": [4.32, -2.23, -9.84]}}, "higher_forms_without_the_electronic_search": {"r²SCAN": [{"eV_higher": 0.8, "net_spin_moment_mu_B": 0, "new_bonds_angstrom": {"In5–O260": 2.39, "O92–Hf180": 2.36, "O100–Hf154": 1.98, "O120–Hf142": 2.6, "O120–In261": 2.09, "O140–In261": 2.01, "Hf144–O195": 2.42, "Hf154–O183": 2.31, "Hf154–O226": 2.65, "Hf166–O194": 2.57, "O190–In261": 2.26, "O214–In261": 2.19, "O217–In261": 2.23}, "broken_bonds_angstrom": {"In5–O195": 3.34, "O71–Hf154": 3.67, "O120–Hf154": 3.74, "O129–Hf159": 3.29, "O140–Hf154": 4.2, "Hf166–O184": 2.98, "Hf175–O217": 3.05}}, {"eV_higher": 0.99, "net_spin_moment_mu_B": 0, "new_bonds_angstrom": {"In5–O218": 2.18, "Zn55–O250": 2.1, "Zn60–O213": 2.25, "O92–Hf180": 2.35, "O120–In261": 2.15, "O129–In261": 2.17, "O140–In261": 2.01, "O190–In261": 2.06, "O214–In261": 2.04}, "broken_bonds_angstrom": {"In9–O250": 2.94, "Ga19–O76": 2.51, "Ga20–O218": 2.6, "O120–Hf177": 2.9, "O129–Hf159": 3.58, "O140–Hf179": 3.47, "Hf171–O190": 3.45}}]}}, {"charge": "+2", "formation_energy_eV": {"HSE06": -1.1, "HISS": -2.17, "r²SCAN": 0.22}, "in_HSE06": {"net_spin_moment_mu_B": 1, "atoms": [{"atom": "In261", "bonds_angstrom": {"O140": 2.094, "O214": 2.275, "O217": 2.285, "O190": 2.355}, "bond_angles_degrees": [73.2, 73.5, 79.5, 90.5, 106.8, 140.5], "iao_charge": 0.72}, {"atom": "In5", "bonds_angstrom": {"O250": 2.008, "O105": 2.055, "O249": 2.066, "O191": 2.357}, "bond_angles_degrees": [77.0, 84.6, 87.6, 109.8, 133.0, 142.0], "iao_charge": 1.2, "iao_charge_in_the_clean_stack": 1.2}, {"atom": "O195", "bonds_angstrom": {"Hf143": 2.118, "In2": 2.124, "In15": 2.174, "Hf144": 2.44}, "bond_angles_degrees": [85.5, 93.2, 94.6, 101.8, 117.7, 140.5], "iao_charge": -0.82, "iao_charge_in_the_clean_stack": -0.85}, {"atom": "O71", "bonds_angstrom": {"Hf153": 2.039, "Hf157": 2.063, "Hf165": 2.253}, "bond_angles_degrees": [98.5, 108.3, 138.6], "iao_charge": -0.78, "iao_charge_in_the_clean_stack": -0.8}, {"atom": "Hf154", "bonds_angstrom": {"O205": 1.899, "O100": 2.026, "O217": 2.09, "O200": 2.17, "O241": 2.284, "O183": 2.364}, "iao_charge": 1.51, "iao_charge_in_the_clean_stack": 1.58}, {"atom": "O100", "bonds_angstrom": {"Hf154": 2.026, "Hf150": 2.064, "Hf151": 2.141}, "bond_angles_degrees": [101.1, 102.3, 156.4], "iao_charge": -0.75, "iao_charge_in_the_clean_stack": -0.76}, {"atom": "Hf158", "bonds_angstrom": {"O223": 1.955, "O258": 2.018, "O194": 2.034, "O226": 2.061, "O241": 2.162, "O219": 2.784}, "iao_charge": 1.55, "iao_charge_in_the_clean_stack": 1.59}, {"atom": "O106", "bonds_angstrom": {"Hf151": 2.068, "Hf162": 2.078, "Hf142": 2.139}, "bond_angles_degrees": [98.6, 127.7, 131.5], "iao_charge": -0.77, "iao_charge_in_the_clean_stack": -0.77}], "new_bonds_angstrom": {"In27–O240": 2.4, "Zn49–O99": 2.19, "O86–Hf176": 2.41, "O87–Hf175": 2.19, "O92–Hf180": 2.17, "O94–Hf176": 2.62, "O100–Hf154": 2.03, "O120–Hf142": 2.08, "O140–In261": 2.09, "Hf144–O195": 2.44, "Hf154–O183": 2.36, "Hf166–O221": 2.72, "Hf166–O254": 2.39, "Hf167–O187": 2.46, "Hf175–O189": 2.19, "Hf175–O256": 2.3, "O190–In261": 2.35, "O214–In261": 2.27, "O217–In261": 2.28}, "broken_bonds_angstrom": {"In5–O195": 3.23, "O71–Hf154": 3.69, "O100–Hf158": 3.07, "O106–Hf155": 3.13, "O120–Hf154": 4.17, "O129–Hf159": 3.75, "O140–Hf154": 4.26, "Hf166–O184": 3.22, "Hf175–O205": 3.42, "Hf175–O217": 3.87, "Hf179–O187": 3.73}, "largest_move_of_a_host_atom_angstrom": {"within 5 Å": 2.04, "beyond": 1.76}, "hirshfeld_spins": {"In261": 0.44, "O120": 0.09}, "hyperfine_couplings_MHz": [{"atom": "In261", "isotope": "In-115", "isotropic": 9439.8, "principal_values": [9352.8, 9354.7, 9612.0]}, {"atom": "O120", "isotope": "O-17", "isotropic": -60.0, "principal_values": [-87.8, -46.2, -45.9]}, {"atom": "O190", "isotope": "O-17", "isotropic": -34.2, "principal_values": [-53.5, -24.6, -24.4]}, {"atom": "O71", "isotope": "O-17", "isotropic": -34.1, "principal_values": [-51.4, -25.5, -25.5]}], "localised_orbitals": [{"eV": 1.44, "spin": "up", "filling": 1.0, "share_on_the_near_atoms": 0.87, "largest_shares": {"In261": 0.41, "O120": 0.1, "O71": 0.07, "O190": 0.06}}, {"eV": 3.09, "spin": "down", "filling": 0.0, "share_on_the_near_atoms": 0.83, "largest_shares": {"In261": 0.4, "O120": 0.09}}], "included_correction_for_periodic_images_eV": 0.05, "near_atoms_angstrom": {"In261": [-0.32, 0.16, 0.25], "O140": [1.14, -1.27, -0.22], "O217": [1.55, 1.18, 1.07], "O214": [0.09, 1.96, -1.08], "O190": [-1.41, -0.25, -1.8], "O127": [-1.07, -2.67, -0.12], "O71": [-0.56, -1.85, 2.27], "O129": [0.91, -0.75, -2.79], "Hf159": [3.02, -0.42, 0.3], "Hf179": [-0.58, -2.13, -2.14], "O241": [-0.42, 2.77, 1.49], "Hf165": [0.9, -3.0, 0.99], "Hf171": [0.35, 1.2, -3.04], "Hf154": [0.77, 1.52, 2.98], "Hf168": [-3.25, 0.36, -1.1], "Hf160": [1.39, 3.15, 0.38], "Hf153": [-2.44, -2.22, 1.59], "O200": [-1.28, 0.9, 3.35], "O205": [1.32, -0.22, 3.51], "O131": [2.94, -2.1, 1.39], "Hf142": [-3.23, 1.17, 2.66], "Hf157": [0.49, -1.92, 4.05], "O223": [-0.53, -4.57, 1.38], "O226": [1.29, 4.38, 2.14], "Hf143": [1.95, -4.38], "O194": [-2.27, 4.49, 1.02], "O183": [2.89, 2.39, 3.54], "O100": [0.15, 2.73, 4.48], "Hf158": [-0.74, 4.73, 2.34], "Hf151": [-1.5, 5.3], "O106": [-3.02, 2.58, 4.25], "Hf144": [-0.96, -3.0, -5.36], "O195": [1.15, -2.17, -6.27], "O258": [-0.66, 5.41, 4.24], "In15": [0.26, -0.29, -6.91], "O219": [-3.23, 5.31, 3.44], "Hf150": [0.24, 4.34, 5.78], "Hf162": [-4.33, 4.09, 4.8], "O191": [4.21, -1.78, -7.14], "O250": [2.54, 0.55, -8.14], "In2": [1.03, -3.81, -7.6], "In5": [2.75, -1.29, -8.93], "O249": [1.67, -2.97, -9.44], "O105": [4.32, -2.24, -9.86]}}, "higher_forms_without_the_electronic_search": {"r²SCAN": [{"eV_higher": 0.03, "net_spin_moment_mu_B": 1, "new_bonds_angstrom": {"In5–O260": 2.42, "O87–Hf175": 2.21, "O92–Hf180": 2.37, "O100–Hf154": 2.04, "O120–Hf142": 2.03, "O140–In261": 2.05, "Hf144–O195": 2.43, "Hf154–O183": 2.21, "Hf154–O226": 2.74, "Hf166–O194": 2.6, "Hf175–O189": 2.14, "Hf175–O256": 2.4, "O190–In261": 2.39, "O214–In261": 2.27, "O217–In261": 2.29}, "broken_bonds_angstrom": {"In5–O195": 3.31, "O71–Hf154": 3.82, "O100–Hf158": 2.86, "O106–Hf155": 3.02, "O120–Hf154": 4.29, "O129–Hf159": 3.43, "O140–Hf154": 4.1, "Hf142–O189": 2.88, "Hf166–O184": 2.98, "Hf175–O205": 3.26, "Hf175–O217": 3.88}}, {"eV_higher": 0.49, "net_spin_moment_mu_B": 1, "new_bonds_angstrom": {"In5–O260": 2.4, "In35–O186": 2.31, "O87–Hf175": 2.12, "O92–Hf180": 2.16, "O100–Hf154": 2.04, "O120–Hf142": 2.07, "O120–Hf180": 2.29, "O140–Hf142": 2.17, "O140–Hf153": 2.26, "O140–Hf168": 2.23, "O140–In261": 2.08, "Hf144–O195": 2.52, "Hf154–O183": 2.29, "Hf154–O226": 2.62, "Hf166–O194": 2.69, "Hf169–O189": 2.82, "Hf175–O189": 2.13, "Hf175–O256": 2.38, "O190–In261": 2.24, "O214–In261": 2.19, "O217–In261": 2.27}, "broken_bonds_angstrom": {"In5–O195": 3.28, "O64–Hf180": 3.31, "O71–Hf154": 3.82, "O106–Hf155": 3.21, "O120–Hf154": 4.8, "O129–Hf159": 3.63, "O140–Hf154": 3.85, "O140–Hf159": 5.16, "O140–Hf165": 4.0, "O140–Hf179": 4.04, "Hf142–O189": 3.53, "Hf175–O205": 3.23, "Hf175–O217": 3.9}}, {"eV_higher": 0.84, "net_spin_moment_mu_B": 1, "new_bonds_angstrom": {"In5–O260": 2.41, "O92–Hf180": 2.42, "O100–Hf154": 2.01, "O120–In261": 2.24, "O140–In261": 2.06, "Hf144–O195": 2.43, "Hf154–In261": 2.89, "Hf166–O194": 2.62, "O190–In261": 2.22, "O214–In261": 2.21}, "broken_bonds_angstrom": {"In5–O195": 3.3, "O71–Hf154": 3.29, "O100–Hf158": 2.95, "O120–Hf154": 3.49, "O129–Hf159": 3.3, "O140–Hf154": 3.97, "Hf166–O184": 2.93}}]}}, {"charge": "+1", "formation_energy_eV": {"HSE06": 1.01, "HISS": 0.43, "r²SCAN": 1.48}, "in_HSE06": {"net_spin_moment_mu_B": 0, "atoms": [{"atom": "In261", "bonds_angstrom": {"O140": 2.136, "O214": 2.273, "O190": 2.372, "O217": 2.415, "Hf165": 3.061}, "iao_charge": 0.43}, {"atom": "O64", "bonds_angstrom": {"Hf159": 2.012, "Hf146": 2.014}, "bond_angles_degrees": [101.5], "iao_charge": -0.79, "iao_charge_in_the_clean_stack": -0.82}, {"atom": "Hf180", "bonds_angstrom": {"O87": 2.054, "O239": 2.085, "O246": 2.108, "O92": 2.166, "O199": 2.175, "O120": 2.298, "O139": 2.53}, "iao_charge": 1.59, "iao_charge_in_the_clean_stack": 1.55}, {"atom": "O71", "bonds_angstrom": {"Hf153": 2.04, "Hf165": 2.101, "Hf157": 2.132}, "bond_angles_degrees": [102.1, 108.4, 145.0], "iao_charge": -0.77, "iao_charge_in_the_clean_stack": -0.8}, {"atom": "Hf154", "bonds_angstrom": {"O205": 1.909, "O100": 2.023, "O217": 2.045, "O200": 2.153, "O183": 2.316, "O241": 2.371, "O226": 2.694}, "iao_charge": 1.51, "iao_charge_in_the_clean_stack": 1.58}, {"atom": "O100", "bonds_angstrom": {"Hf154": 2.023, "Hf150": 2.034, "Hf151": 2.165}, "bond_angles_degrees": [103.2, 103.3, 151.8], "iao_charge": -0.75, "iao_charge_in_the_clean_stack": -0.76}, {"atom": "Hf158", "bonds_angstrom": {"O223": 1.977, "O258": 2.025, "O194": 2.034, "O226": 2.11, "O241": 2.182, "O219": 2.562}, "iao_charge": 1.56, "iao_charge_in_the_clean_stack": 1.59}, {"atom": "O106", "bonds_angstrom": {"Hf151": 2.021, "Hf162": 2.104, "Hf142": 2.177}, "bond_angles_degrees": [100.6, 128.1, 131.2], "iao_charge": -0.77, "iao_charge_in_the_clean_stack": -0.77}], "new_bonds_angstrom": {"In35–O186": 2.32, "O87–Hf175": 2.11, "O92–Hf180": 2.17, "O100–Hf154": 2.02, "O120–Hf142": 2.06, "O120–Hf180": 2.3, "O140–Hf142": 2.18, "O140–Hf153": 2.28, "O140–Hf168": 2.18, "O140–In261": 2.14, "Hf154–O183": 2.32, "Hf154–O226": 2.69, "Hf165–In261": 3.06, "Hf166–O194": 2.7, "Hf175–O189": 2.13, "Hf175–O256": 2.39, "O190–In261": 2.37, "O214–In261": 2.27, "O217–In261": 2.42}, "broken_bonds_angstrom": {"O64–Hf180": 3.23, "O71–Hf154": 3.83, "O100–Hf158": 2.98, "O106–Hf155": 3.23, "O120–Hf154": 4.81, "O129–Hf159": 3.65, "O140–Hf154": 3.86, "O140–Hf159": 5.09, "O140–Hf165": 3.94, "O140–Hf179": 4.04, "Hf142–O189": 3.52, "Hf175–O205": 3.27, "Hf175–O217": 3.79}, "largest_move_of_a_host_atom_angstrom": {"within 5 Å": 2.76, "beyond": 1.74}, "localised_orbitals": [{"eV": 0.77, "spin": "both", "filling": 1.0, "share_on_the_near_atoms": 0.86, "largest_shares": {"In261": 0.35, "O217": 0.09, "Hf165": 0.07, "Hf159": 0.05}}], "included_correction_for_periodic_images_eV": 0.02, "near_atoms_angstrom": {"In261": [0.0, 0.0, 0.0], "O140": [-1.97, 0.11, 0.82], "O214": [0.09, 2.0, -1.08], "O190": [-1.4, -0.31, -1.89], "O217": [1.67, 1.34, 1.12], "O127": [-1.2, -2.59, -0.11], "O129": [1.04, -0.77, -2.71], "Hf165": [0.68, -2.8, 1.03], "O71": [-0.64, -1.85, 2.36], "Hf159": [3.08, -0.22, 0.27], "Hf179": [-0.46, -2.2, -2.14], "O241": [-0.56, 2.79, 1.45], "Hf171": [0.36, 1.19, -3.05], "Hf168": [-3.19, 0.33, -0.98], "Hf154": [0.85, 1.63, 2.97], "Hf160": [1.43, 3.19, 0.35], "O131": [2.67, -2.06, 1.04], "Hf153": [-2.52, -1.96, 1.59], "O64": [3.2, 1.15, -1.21], "O200": [-1.13, 0.9, 3.35], "O205": [1.41, -0.12, 3.49], "Hf142": [-2.94, 1.23, 2.41], "O120": [-3.32, 2.21, 0.65], "Hf157": [0.52, -1.76, 4.15], "O199": [4.32, 0.75, 1.43], "O223": [-0.33, -4.58, 1.33], "O226": [1.31, 4.17, 2.18], "O246": [3.59, 3.51, 1.07], "O183": [2.97, 2.36, 3.56], "Hf146": [4.65, 0.37, -2.36], "O100": [0.11, 2.81, 4.43], "O194": [-2.25, 4.7, 1.03], "O239": [-5.03, 1.49, -1.01], "Hf158": [-0.71, 4.77, 2.35], "Hf151": [-1.49, 1.62, 5.27], "O106": [-3.0, 2.45, 4.21], "O87": [-4.94, 1.93, 2.59], "Hf180": [5.4, 2.49, 0.73], "O139": [4.92, 3.77, -1.4], "O219": [-2.98, 5.15, 3.48], "O92": [-5.1, 4.6, 0.83], "O258": [-0.53, -5.47, 4.22], "Hf150": [0.27, 4.37, 5.74], "Hf162": [-4.3, 3.99, 4.8]}}, "higher_forms_without_the_electronic_search": {"HSE06": [{"eV_higher": 0.04, "net_spin_moment_mu_B": 0, "new_bonds_angstrom": {"O87–Hf175": 2.14, "O92–Hf180": 2.34, "O100–Hf154": 2.03, "O120–Hf142": 1.99, "O140–In261": 2.07, "Hf144–O195": 2.49, "Hf154–O183": 2.23, "Hf154–O226": 2.72, "Hf166–O194": 2.53, "Hf175–O189": 2.15, "Hf175–O256": 2.44, "O214–In261": 2.48, "O217–In261": 2.38}, "broken_bonds_angstrom": {"In5–O195": 3.09, "O71–Hf154": 3.82, "O100–Hf158": 2.96, "O106–Hf155": 3.08, "O120–Hf154": 4.55, "O129–Hf159": 3.43, "O140–Hf154": 4.11, "Hf142–O189": 3.13, "Hf166–O184": 3.0, "Hf175–O205": 3.25, "Hf175–O217": 3.89}}], "r²SCAN": [{"eV_higher": 0.04, "net_spin_moment_mu_B": 0, "new_bonds_angstrom": {"In5–O260": 2.47, "O87–Hf175": 2.14, "O92–Hf180": 2.34, "O100–Hf154": 2.03, "O120–Hf142": 1.99, "O140–In261": 2.08, "Hf144–O195": 2.45, "Hf154–O183": 2.22, "Hf154–O226": 2.71, "Hf166–O194": 2.48, "Hf175–O189": 2.15, "Hf175–O256": 2.44, "O214–In261": 2.49, "O217–In261": 2.39}, "broken_bonds_angstrom": {"In5–O195": 3.26, "O71–Hf154": 3.82, "O100–Hf158": 2.94, "O106–Hf155": 3.06, "O120–Hf154": 4.56, "O129–Hf159": 3.38, "O140–Hf154": 4.1, "Hf142–O189": 3.11, "Hf166–O184": 3.01, "Hf175–O205": 3.23, "Hf175–O217": 3.88}}, {"eV_higher": 0.07, "net_spin_moment_mu_B": 0, "new_bonds_angstrom": {"O87–Hf175": 2.14, "O92–Hf180": 2.34, "O100–Hf154": 2.03, "O120–Hf142": 1.99, "O140–In261": 2.08, "Hf154–O183": 2.22, "Hf154–O226": 2.72, "Hf166–O194": 2.51, "Hf168–In261": 3.01, "Hf175–O189": 2.15, "Hf175–O256": 2.43, "O214–In261": 2.48, "O217–In261": 2.38}, "broken_bonds_angstrom": {"O71–Hf154": 3.81, "O100–Hf158": 2.93, "O106–Hf155": 3.06, "O120–Hf154": 4.55, "O129–Hf159": 3.36, "O140–Hf154": 4.1, "Hf142–O189": 3.09, "Hf166–O184": 3.01, "Hf175–O205": 3.23, "Hf175–O217": 3.87}}, {"eV_higher": 0.48, "net_spin_moment_mu_B": 0, "new_bonds_angstrom": {"In5–O260": 2.39, "In24–O231": 2.25, "Zn49–O99": 2.18, "Zn50–O124": 2.28, "O86–Hf176": 2.31, "O92–Hf180": 2.15, "O94–Hf176": 2.41, "O100–Hf154": 1.98, "O120–Hf142": 2.12, "O125–Hf151": 2.41, "O131–Hf175": 2.16, "O140–In261": 2.23, "Hf144–O195": 2.44, "Hf151–O189": 2.36, "Hf154–In261": 2.97, "Hf166–O254": 2.31, "Hf167–O187": 2.35, "O190–In261": 2.43, "O214–In261": 2.46}, "broken_bonds_angstrom": {"In5–O195": 3.32, "O64–Hf180": 2.88, "O71–Hf154": 3.54, "O100–Hf158": 2.84, "O106–Hf155": 3.67, "O120–Hf154": 3.75, "O129–Hf159": 3.65, "O131–Hf165": 3.26, "O140–Hf154": 4.19, "O140–Hf179": 2.99, "Hf152–O231": 3.1, "Hf166–O184": 3.25, "Hf179–O187": 3.88}}]}}], "charges_tried_and_not_held": {"HSE06": {"0": "an electron lay in the stack's own empty states, wholly or in part"}, "r²SCAN": {"0": "an electron lay in the stack's own empty states, wholly or in part"}}, "agreement_of_the_functionals": {"formation_energies_of_one_sign": "2 of 3"}, "run_times": ["r²SCAN relaxation in our DFT code, 16 runs (260 to 261 atoms): 135 to 1,604 s each on 16 vCPUs (AMD EPYC, AMD EPYC 9755, Intel Xeon).", "search of the defect's forms with the learned potential PET-MAD, 2 runs (261 atoms): 775 to 1,254 s each on 16 vCPUs (AMD EPYC).", "r²SCAN single point with a search for lower states in our DFT code (260 atoms): 209 s on 32 vCPUs (AMD EPYC).", "r²SCAN rough single points on the proposed forms in our DFT code, 8 runs (261 atoms): 156 to 309 s each on 16 vCPUs (AMD EPYC, AMD EPYC 9755, Intel Xeon, Intel Xeon 6975P-C).", "relaxations with a learned potential, and not DFT, 6 runs (261 atoms): 5 to 15 s each on one shared H100.", "r²SCAN relaxation in our DFT code, 12 runs (260 to 261 atoms): 16 to 32 s each on one H100.", "r²SCAN single point with a search for lower states in our DFT code, 4 runs (261 atoms): 19 to 21 s each on one H100.", "HSE06 relaxation in our DFT code (260 atoms): 35 s on one H200.", "HSE06 single point with a search for lower states in our DFT code (260 atoms): 1,199 s on 32 vCPUs (AMD EPYC).", "HSE06 relaxation in our DFT code, 10 runs (261 to 521 atoms): 26 to 211 s each on one H100.", "HSE06 single point with a search for lower states in our DFT code, 5 runs (261 atoms): 60 to 76 s each on one H100.", "HISS single point with a search for lower states in our DFT code, 3 runs (261 atoms): 80 to 96 s each on one H100.", "HISS single point with a search for lower states in our DFT code (260 atoms): 1,479 s on 32 vCPUs (AMD EPYC).", "TASK single point with a search for lower states in our DFT code, 3 runs (261 atoms): 19 to 20 s each on one H100.", "TASK single point with a search for lower states in our DFT code (260 atoms): 177 s on 32 vCPUs (AMD EPYC)."]}